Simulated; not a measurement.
{"material": "amorphous SiO₂/largely crystalline HfO₂ with an oxide layer of Ce, at 3.6×10¹⁴ cations/cm²", "family": "thinner and thicker dipole layers between amorphous silica and largely crystalline hafnia", "design": {"dopant": "Ce", "codopant": null, "share": 50, "cations": 4}, "added_cations_1e14_per_cm2": {"Ce": 3.63}, "method": "Learned potentials made this structure. NEP89 quenched the two films, and PET-MAD relaxed them, and then, with every mass set to 25 u, melted the middle of the stack at 5000 K, held it at 3200 K for 4.5 ps, cooled it to 1400 K in 9 ps and then to 100 K, and relaxed it. r²SCAN at 500 eV (PAW, Γ point, dipole correction) then relaxed it for up to 12 steps, towards 0.12 eV/Å. Atoms tagged 0 stayed where the potentials put them, and those tagged 2 moved as one body. The undoped stacks' and crystalline oxides' values were calculated beforehand in the DFT code, with the same PAW files. A threshold shift is the vacuum step of a blank, which is the same stack with a layer of HfO₂, less this stack's. The blank's layer has as many cations as this one. What HSE06 adds to the blank is taken from a blank with eight. No cell was tested for whether bonds still join the silica to the hafnia.", "check_against_measurements": "At this dose the method failed its check. With La, Al and Y, mean shifts from the blank were 0.165 V off, where predicting no shift gives 0.166, though the three came out in the measured order. From the stack with no layer, which wasn't the check's zero, they were 0.05 V off. The measured values were interpolated or scaled from other doses, and the other elements and quantities are unchecked at this one. No measured shift was compared for Ce.", "limits": "There is no silicon channel, gate metal or fixed charge, and the layer was put at the interface by hand. The potentials have no explicit long-range electrostatics. PET-MAD's energies favour large dipoles more than r²SCAN's do, so it probably exaggerates differences between layers. The slab's free faces can set its gap. The melt's height is fixed by an assumed volume for each oxide, which the added thickness mostly repeats.", "note": "This is one small glass. Its step scatters from glass to glass by 0.6 to 1.2 V, depending on the layer, so only the mean of many is a prediction. A state's shares are as the DFT code divides it among the atoms, and another division would give other shares.", "zero_of_the_shifts": "The blank only adds HfO₂ to HfO₂, which should shift nothing, yet its vacuum step lies 0.21 ± 0.05 V from that of the stack with no layer, for an unknown cause. So the zero of these shifts is unsure by about that much, and those from the blank were mostly more negative than the measured ones.", "threshold_shift_of_all_cells_V": {"mean": -0.343, "standard_error": 0.061, "cells": 125, "mean_from_the_stack_with_no_layer": -0.133}, "left_out_of_the_mean_because": "the gap was under 0.2 eV", "r2SCAN": {"vacuum_step_hafnia_less_silica_eV": 0.091, "slab_gap_eV": 0.054, "highest_filled_state_shares": {"Si": 0.0, "O": 0.95, "Hf": 0.05, "Ce": 0.0}, "lowest_empty_state_shares": {"Si": 0.0, "O": 0.03, "Hf": 0.0, "Ce": 0.97}, "threshold_shift_V": -1.954, "largest_force_left_eV_per_angstrom": 0.079, "dopants": {"Ce": {"effective_coordination_number": 4.65, "oxygen_bond_angstrom": 2.225, "share_of_its_oxygens_on_Si": 0.5, "share_of_its_oxygens_on_Hf": 0.67}}, "Si_O_Si_bridges": 40, "oxygens_on_one_Si": 16, "O_O_bonds": 0}, "structure_from_the_learned_potentials": {"cell_angstrom": [10.5, 10.5, 28.0], "elements": "Si O Si O O O O O O Si O O O O Si Si O Si O Si O O O O Si O Si Si O O Si O O Si Si Si O O O Si O Si O O O Si Si Si Si O O O O O O O O O O O Si Si O O Si O O Si O O O O Hf O O O O O O O O O O O Hf Hf Hf O Hf O O O O O Hf Hf O O Hf O Hf O O O Hf O O O O Hf Hf O O Hf O O O O Hf Hf O O Hf Hf O O Hf O O Hf O O O Hf Hf O O O Hf O Hf O Hf O Ce O Ce O O O Ce O Ce O O O", "tags": "111010101100101011100001100001100000100110101101111001101110001000011100111121222112111212221112212122221211222122212111211211122111122112212222111111111111", "positions_angstrom": [[4.906, 1.277, 12.982], [10.04, 1.389, 10.185], [1.684, 7.491, 13.652], [9.895, 1.526, 6.19], [7.769, 3.134, 9.892], [2.95, 8.216, 5.468], [4.457, 0.647, 14.397], [3.954, 6.67, 8.893], [8.396, 7.328, 14.78], [8.957, 2.482, 10.825], [7.539, 0.433, 5.422], [5.524, 9.154, 5.393], [1.342, 7.471, 11.981], [8.316, 4.594, 7.834], [7.459, 0.107, 11.633], [4.426, 3.384, 8.716], [2.938, 3.925, 12.365], [7.254, 4.377, 8.996], [1.851, 2.416, 10.452], [0.412, 2.685, 6.733], [1.203, 8.597, 7.379], [1.874, 0.763, 8.358], [1.94, 2.366, 6.317], [7.236, 5.784, 9.796], [6.258, 6.633, 10.806], [10.326, 4.081, 6.168], [7.068, 9.426, 5.863], [8.041, 10.284, 8.463], [0.317, 2.795, 8.362], [5.617, 8.025, 10.095], [9.554, 6.262, 15.069], [9.375, 7.399, 7.414], [2.1, 6.208, 6.962], [9.219, 7.242, 5.796], [4.06, 9.236, 6.123], [2.875, 1.327, 7.168], [9.661, 3.788, 11.484], [3.12, 4.274, 8.388], [8.546, 5.795, 5.471], [8.395, 10.354, 15.919], [5.909, 0.333, 12.116], [1.636, 7.568, 6.19], [7.406, 6.91, 11.944], [5.764, 4.244, 8.363], [0.238, 1.397, 16.854], [3.155, 2.716, 11.325], [8.265, 1.59, 6.299], [4.259, 8.193, 9.167], [1.595, 7.666, 10.387], [4.397, 3.02, 10.283], [7.593, 10.256, 10.012], [0.289, 7.352, 5.263], [3.415, 0.221, 6.124], [7.792, 3.777, 15.802], [2.904, 8.606, 10.043], [9.588, 9.929, 8.127], [5.114, 5.731, 11.467], [3.53, 1.356, 12.105], [8.193, 1.544, 11.899], [7.849, 1.303, 7.877], [10.303, 8.498, 8.177], [2.657, 5.803, 8.437], [1.638, 6.179, 9.662], [7.112, 9.356, 7.495], [8.732, 4.411, 6.29], [4.313, 8.902, 7.674], [8.168, 8.371, 5.262], [0.926, 1.718, 9.369], [9.187, 4.974, 14.083], [0.18, 8.223, 9.75], [4.19, 2.051, 7.813], [7.878, 3.098, 5.797], [2.442, 1.24, 18.406], [6.009, 6.25, 17.042], [0.831, 8.306, 18.439], [9.356, 0.519, 14.716], [0.779, 4.276, 22.737], [3.959, 4.413, 15.156], [4.281, 4.277, 22.737], [0.78, 9.526, 22.738], [9.532, 1.867, 20.728], [6.418, 3.241, 18.323], [1.471, 1.418, 14.519], [7.781, 9.524, 22.737], [6.026, 1.307, 18.421], [2.474, 7.158, 18.542], [4.608, 9.951, 16.223], [4.282, 9.525, 22.737], [0.739, 10.324, 15.572], [6.031, 9.842, 20.918], [6.029, 1.869, 20.728], [9.532, 9.842, 20.917], [7.822, 0.669, 19.18], [4.198, 0.722, 19.176], [0.948, 4.524, 17.408], [2.53, 8.375, 22.308], [4.277, 7.085, 22.675], [1.591, 8.93, 14.353], [9.532, 3.125, 22.31], [7.832, 8.234, 18.582], [4.281, 5.71, 21.207], [7.783, 4.276, 22.738], [7.783, 7.083, 22.678], [4.282, 1.835, 22.684], [9.554, 7.356, 18.546], [2.53, 4.594, 20.919], [3.896, 8.062, 17.271], [0.809, 3.892, 15.532], [9.532, 4.589, 20.915], [6.031, 3.125, 22.311], [9.532, 8.374, 22.309], [8.091, 1.196, 16.839], [0.781, 7.083, 22.682], [4.282, 0.463, 21.212], [2.525, 7.121, 20.724], [5.756, 9.654, 17.849], [0.782, 1.834, 22.683], [5.671, 6.118, 14.246], [5.896, 7.681, 18.537], [4.637, 4.726, 13.174], [2.533, 1.872, 20.729], [0.79, 5.786, 19.043], [9.486, 1.588, 18.472], [2.531, 3.127, 22.312], [0.332, 6.697, 14.131], [0.707, 0.662, 19.157], [4.216, 6.518, 15.724], [6.032, 4.592, 20.919], [6.032, 7.118, 20.726], [7.337, 4.682, 17.511], [8.061, 5.745, 19.035], [2.576, 0.052, 16.704], [9.587, 3.518, 17.87], [7.782, 0.46, 21.21], [0.78, 5.712, 21.208], [2.335, 3.073, 17.725], [4.784, 8.384, 14.937], [7.781, 1.833, 22.68], [0.782, 0.462, 21.211], [6.963, 9.789, 15.422], [7.783, 5.709, 21.208], [9.534, 7.118, 20.726], [6.031, 8.375, 22.308], [2.532, 9.846, 20.92], [9.42, 5.794, 12.107], [2.416, 5.927, 16.922], [9.476, 2.761, 15.296], [5.369, 2.843, 13.195], [4.778, 1.478, 16.786], [7.974, 9.415, 12.539], [6.704, 8.172, 13.854], [9.559, 9.369, 16.525], [3.025, 2.488, 15.318], [9.784, 6.087, 16.681], [4.303, 6.373, 19.182], [2.99, 6.62, 13.97]]}, "structure_after_r2SCAN": {"cell_angstrom": [10.5, 10.5, 28.0], "elements": "Si O Si O O O O O O Si O O O O Si Si O Si O Si O O O O Si O Si Si O O Si O O Si Si Si O O O Si O Si O O O Si Si Si Si O O O O O O O O O O O Si Si O O Si O O Si O O O O Hf O O O O O O O O O O O Hf Hf Hf O Hf O O O O O Hf Hf O O Hf O Hf O O O Hf O O O O Hf Hf O O Hf O O O O Hf Hf O O Hf Hf O O Hf O O Hf O O O Hf Hf O O O Hf O Hf O Hf O Ce O Ce O O O Ce O Ce O O O", "tags": "111010101100101011100001100001100000100110101101111001101110001000011100111121222112111212221112212122221211222122212111211211122111122112212222111111111111", "positions_angstrom": [[4.973, 1.317, 12.953], [10.065, 1.431, 10.199], [1.82, 7.484, 13.578], [9.895, 1.526, 6.19], [7.757, 3.145, 9.892], [2.95, 8.216, 5.468], [4.531, 0.678, 14.359], [3.954, 6.67, 8.893], [8.57, 7.384, 14.555], [8.981, 2.537, 10.804], [7.539, 0.433, 5.422], [5.524, 9.154, 5.393], [1.39, 7.516, 11.938], [8.316, 4.594, 7.834], [7.55, 0.149, 11.629], [4.426, 3.384, 8.716], [2.972, 3.922, 12.367], [7.248, 4.38, 8.987], [1.893, 2.428, 10.445], [0.412, 2.685, 6.733], [1.203, 8.597, 7.379], [1.874, 0.763, 8.358], [1.94, 2.366, 6.317], [7.259, 5.814, 9.736], [6.3, 6.669, 10.744], [10.326, 4.081, 6.168], [7.068, 9.426, 5.863], [8.041, 10.284, 8.463], [0.317, 2.795, 8.362], [5.646, 8.053, 10.056], [9.674, 6.312, 14.959], [9.375, 7.399, 7.414], [2.1, 6.208, 6.962], [9.219, 7.242, 5.796], [4.06, 9.236, 6.123], [2.875, 1.327, 7.168], [9.656, 3.901, 11.406], [3.12, 4.274, 8.388], [8.546, 5.795, 5.471], [8.524, 10.431, 15.768], [6.008, 0.359, 12.141], [1.636, 7.568, 6.19], [7.489, 6.948, 11.85], [5.764, 4.244, 8.363], [0.323, 1.492, 16.692], [3.199, 2.718, 11.326], [8.265, 1.59, 6.299], [4.271, 8.195, 9.152], [1.616, 7.695, 10.349], [4.43, 3.043, 10.282], [7.612, 10.294, 10.008], [0.289, 7.352, 5.263], [3.415, 0.221, 6.124], [8.016, 3.951, 15.654], [2.914, 8.63, 10.006], [9.588, 9.929, 8.127], [5.168, 5.785, 11.426], [3.608, 1.339, 12.052], [8.25, 1.605, 11.902], [7.849, 1.303, 7.877], [10.303, 8.498, 8.177], [2.657, 5.803, 8.437], [1.632, 6.199, 9.648], [7.112, 9.356, 7.495], [8.732, 4.411, 6.29], [4.313, 8.902, 7.674], [8.168, 8.371, 5.262], [0.95, 1.736, 9.376], [9.278, 5.042, 13.907], [0.174, 8.224, 9.749], [4.19, 2.051, 7.813], [7.878, 3.098, 5.797], [2.58, 1.391, 18.35], [6.129, 6.368, 16.917], [0.933, 8.416, 18.306], [9.488, 0.568, 14.557], [0.893, 4.406, 22.61], [4.057, 4.503, 15.12], [4.394, 4.406, 22.61], [0.894, 9.655, 22.61], [9.646, 1.997, 20.6], [6.554, 3.328, 18.114], [1.58, 1.446, 14.42], [7.894, 9.654, 22.609], [6.134, 1.405, 18.31], [2.568, 7.27, 18.444], [4.621, 10.026, 16.164], [4.395, 9.655, 22.61], [0.871, 10.358, 15.496], [6.145, 9.972, 20.79], [6.143, 1.999, 20.6], [9.645, 9.972, 20.789], [7.932, 0.803, 19.04], [4.321, 0.799, 19.063], [1.044, 4.646, 17.278], [2.643, 8.504, 22.181], [4.391, 7.215, 22.548], [1.716, 8.893, 14.328], [9.645, 3.255, 22.182], [7.946, 8.344, 18.445], [4.395, 5.84, 21.08], [7.896, 4.405, 22.61], [7.897, 7.213, 22.55], [4.396, 1.965, 22.557], [9.663, 7.461, 18.456], [2.644, 4.724, 20.792], [3.995, 8.183, 17.206], [0.956, 3.967, 15.408], [9.645, 4.719, 20.788], [6.145, 3.254, 22.183], [9.645, 8.504, 22.181], [8.218, 1.287, 16.665], [0.894, 7.213, 22.554], [4.396, 0.593, 21.084], [2.639, 7.25, 20.596], [5.888, 9.784, 17.698], [0.895, 1.964, 22.556], [5.778, 6.189, 14.161], [6.017, 7.798, 18.437], [4.65, 4.817, 13.145], [2.646, 2.002, 20.602], [0.898, 5.901, 18.915], [9.598, 1.71, 18.343], [2.644, 3.256, 22.185], [0.493, 6.636, 14.038], [0.822, 0.817, 19.021], [4.338, 6.585, 15.7], [6.146, 4.722, 20.792], [6.145, 7.248, 20.598], [7.49, 4.788, 17.373], [8.168, 5.855, 18.904], [2.628, 0.129, 16.649], [9.706, 3.63, 17.746], [7.896, 0.59, 21.083], [0.894, 5.842, 21.08], [2.413, 3.198, 17.614], [4.846, 8.449, 14.878], [7.894, 1.963, 22.552], [0.896, 0.592, 21.083], [7.106, 9.843, 15.273], [7.897, 5.839, 21.081], [9.648, 7.247, 20.598], [6.144, 8.505, 22.18], [2.646, 9.976, 20.793], [9.454, 5.918, 12.054], [2.515, 6.057, 16.79], [9.644, 2.771, 15.142], [5.383, 2.896, 13.157], [4.757, 1.601, 16.716], [8.107, 9.429, 12.464], [6.752, 8.24, 13.795], [9.675, 9.447, 16.39], [3.106, 2.565, 15.27], [9.884, 6.157, 16.557], [4.419, 6.473, 19.04], [3.151, 6.622, 13.811]]}, "run_times": ["melt and quench of 2 cells with the learned potential PET-MAD, 64 runs (156 atoms): 2,606 to 5,207 s each on 4 vCPUs (AMD EPYC, Intel Xeon).", "r²SCAN relaxation, 128 runs (156 atoms): 310 to 4,120 s each on 16 vCPUs (AMD EPYC, Intel Xeon).", "HSE06 single point, 4 runs (156 atoms): 414 to 1,351 s each on 16 vCPUs (AMD EPYC)."]}